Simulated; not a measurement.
{"molecule": "Rh(NH2)(chd)", "what": "How amido(1,3-cyclohexadiene)rhodium ionises, takes up an electron and breaks into ions, in the gas", "formula": "C6H10NRh", "ligands": {"NH2": "amido", "chd": "1,3-cyclohexadiene"}, "about": "Each species is calculated as one molecule in vacuum, in its lowest form found. Molecules are chosen to fill series, and some have never been made.", "series": ["The ions of Rh(chd)X, in the gas", "Ions by the loss of X from Rh(chd)X, in the gas", "Ions by the loss of chd from Rh(chd)X, in the gas"], "method": {"program": "PySCF 2.15.1, with density fitting. Our own code converges most of its orbitals, by direct minimisation, moves the atoms, and does some of its sums in a faster order.", "structures": "Relaxed in ωB97X-D3(BJ) and def2-TZVP (def2-SVP on C and H past 12 atoms), with core potentials beyond Kr, and with diffuse s and p functions for an anion. Differences of its forces gave the harmonic vibrations. Hirshfeld's charges and spins rest on spherical, spin-restricted Hartree–Fock atoms in their ground configurations, with fractional fillings.", "search": "A neutral's shapes, conformers and spins were searched with the learned potential OrbMol-v2, and then with DFT. Each ion was relaxed in its likely spins, first in def2-SVP, from the neutral's structure, from forms that the potential proposed and, with up to 8 atoms, from stretched and bent ones. It's the lowest form that any start reached, even if its bonds changed. Other isomers weren't searched for, and may lie lower. For Rh(chd)⁻, a low form with other bonds that the search had passed over was then tried in ωB97M-V. Whatever its spin, such a further form is given only if, with the shared terms, it's over 0.05 eV below the first in ωB97M-V, and below it in another functional too.", "energies": "Differences of single points on those structures, with all electrons and scalar relativity (X2C), in x2c-TZVPPall with diffuse s, p and d functions (on H, x2c-TZVPall with a diffuse s). Each electronic state is the lowest found in ωB97X-D3(BJ), and the other methods start from it. Open shells are unrestricted, and so is a singlet where that was found to lower it. The main method is ωB97M-V, whose VV10 term is added after convergence, and B2GP-PLYP is a double hybrid. Each species has the spin that is lowest in ωB97M-V, unless all three other functionals put another lower. PBE0, and r²SCAN more so, tend to spread a hole or an extra electron too widely, which makes such ions too stable. An anion counts only if it holds its electron, in ωB97M-V and at its own structure, since the energy of one that doesn't depends on the basis.", "CCSD(T)": "On BHandHLYP's determinant of the same state, in x2c-QZVPPall with diffuse s to f functions (on H, x2c-TZVPPall with diffuse s and p). The empty orbitals are cut to the natural ones with fillings over about 10⁻⁴, and MP2 adds the rest. The valence is correlated, with the outer core of groups 1 to 12 and the filled d shell of groups 13 and 14. It isn't extrapolated to a complete basis.", "shared_terms": "Every method's value includes the same spin–orbit shift, from two-component X2C with Boettger's screening, in a split-valence basis, with 30% exact and 70% non-collinear Slater exchange, whose spin part is scaled where a transition metal's spin would otherwise change. In tests that scaling itself lowered a state by up to 0.14 eV (2% of an ionisation energy), and which states had it isn't recorded. The shift can also miss much of a degenerate level's lowering, which matters most in small radicals of heavy metals. Adiabatic values and thresholds are for 0 K, with the same unscaled zero-point energies. Vertical ones have none. An affinity is positive where the anion lies below the neutral.", "neutrals_whose_search_was_refined_in_PBE0-D3(BJ)_in_dft": ["Rh(NH2)(chd)", "Rh(chd)", "NH2", "chd"]}, "checks_against_measurements": ["On 24 measured vertical ionisation energies of transition metals' compounds (d⁰ and d¹⁰ halides and oxides, metallocenes and two carbonyls), ωB97M-V is off by a mean of 0.22 eV (2.3%), which passes the limit of 5% that was set beforehand, as do its trends. It had no case like this one, so this counts as unchecked.", "On 23 measured adiabatic ionisation energies of transition metals' compounds (small oxides, carbonyls, Cp compounds and three monofluorides), ωB97M-V is off by a mean of 0.22 eV (2.9%), which passes the limit of 5% that was set beforehand, as do its trends. It had no case like this one, so this counts as unchecked.", "On 36 measured adiabatic electron affinities of transition metals' compounds (mostly oxides and carbonyls, with only two halides), ωB97M-V is off by a mean of 0.20 eV (9.8%), which passes the limit of 12% that was set beforehand, as do its trends. It had no case like this one, so this counts as unchecked.", "On 14 measured vertical detachment energies (two thirds of them of metal halides' closed-shell anions), ωB97M-V is off by a mean of 0.13 eV (2.7%), but that is too few to judge. It gave no value for 1 more. Its mean signed error is -2.0%, and its largest is 0.22 eV. Its differences between related molecules are 17% off, and 5 of the 5 that are clearly not zero have the right sign. The other methods' mean errors are PBE0-D3(BJ) 11.1% on 14, r²SCAN-D4 15.0% on 14, B2GP-PLYP-D3(BJ) 5.4% on 14, CCSD(T) 1.2% on 14.", "On 16 measured thresholds of dissociative ionisation (of halomethanes, three hydrides and three carbonyls), ωB97M-V is off by a mean of 0.25 eV (2.1%), which passes the limit of 3% that was set beforehand, as do its trends. It had no case like this one, so this counts as unchecked.", "Vertical affinities and the other thresholds have no check of their own."], "check_of_the_search": "120 of these molecules, of up to 25 atoms, were drawn at random and calculated again from other starts, with twice the search. Of 63 main-group ones, 59 kept their ionisation energies and adiabatic affinity within 0.05 eV (about 0.5% of an ionisation energy), and in 1 a value changed by over 0.2 eV or only one search found the ion. Of 57 with a transition metal, 54 kept their ionisation energies and adiabatic affinity within 0.05 eV (about 0.5% of an ionisation energy), and in none a value changed by over 0.2 eV or only one search found the ion.", "check_in_a_second_code": "Psi4 1.11 repeated ωB97M-V's single points for 56 small molecules drawn at random, from its own first guess and with no search for the electronic state. Of 99 adiabatic ionisation energies and affinities, 88 agree within 0.02 eV (about 0.2% of an ionisation energy, or 1% of an affinity), and 9 differ by over 0.1 eV. In 8 of those Psi4's total energies are the higher, as they would be if it stopped in a higher state. The median difference is 0.3 meV. ", "doubts": ["Some of these results are doubtful; see the notes after them."], "ionisation": {"vertical_ionisation_energy": {"eV": {"ωB97M-V": 7.46, "PBE0-D3(BJ)": 7.34, "r²SCAN-D4": 7.28, "B2GP-PLYP-D3(BJ)": 7.6, "CCSD(T)": 7.6}, "agreement": "They agree on its sign, and span 0.32 eV (4% of ωB97M-V's).", "of_which_eV": {"spin–orbit": -0.02}}, "adiabatic_ionisation_energy": {"eV": {"ωB97M-V": 7.04, "PBE0-D3(BJ)": 7.03, "r²SCAN-D4": 7.01, "B2GP-PLYP-D3(BJ)": 7.24, "CCSD(T)": 7.31}, "agreement": "They agree on its sign, and span 0.30 eV (4% of ωB97M-V's).", "of_which_eV": {"zero-point": 0.0, "spin–orbit": 0.0}}, "the_ion's_relaxation_from_the_neutral's_structure_in_ωB97M-V_eV": -0.44, "the_orbital_that_is_emptied_in_ωB97M-V": {"percent_on": {"Rh 4d": 72, "N 2p": 9, "C 2p": 8, "Rh 5s": 8}, "rms_radius_Å": 1.4, "without_that_electron_it_is_a": "doublet"}}, "attachment": {"adiabatic_electron_affinity": {"eV": {"ωB97M-V": 0.37, "PBE0-D3(BJ)": 0.27, "r²SCAN-D4": 0.29, "B2GP-PLYP-D3(BJ)": 0.15, "CCSD(T)": 0.31}, "agreement": "They agree on its sign, and span 0.22 eV (59% of ωB97M-V's).", "of_which_eV": {"zero-point": 0.12, "spin–orbit": 0.0}}, "anion's_vertical_detachment_energy": {"eV": {"ωB97M-V": 0.76, "PBE0-D3(BJ)": 0.72, "r²SCAN-D4": 0.7, "B2GP-PLYP-D3(BJ)": 0.62, "CCSD(T)": 0.71}, "agreement": "They agree on its sign, and span 0.14 eV (18% of ωB97M-V's).", "of_which_eV": {"spin–orbit": 0.0}}, "the_extra_electron's_orbital_in_the_relaxed_anion_in_ωB97M-V": {"percent_on": {"Rh 4d": 50, "C 2p": 31, "Rh 5s": 7, "beyond the free atoms' filled and partly filled shells": 5}, "rms_radius_Å": 1.9, "without_that_electron_it_is_a": "singlet"}, "notes": ["At the neutral's structure, Rh(NH2)(chd)⁻ isn't bound in these calculations, so no vertical affinity is given."]}, "breaking": {"a_threshold_is": "The least energy that an electron has to bring, for two parts at rest in their lowest forms. An ion can appear later than that, since no barrier or rate of breaking is calculated, and attachment happens only at the molecule's resonances, which aren't calculated either. A negative threshold means that the step gives out energy. To break a bond into neutrals or an ion pair, an electron usually has to excite the molecule first, which can take several eV more than the energy given. Only the breaks that are listed were calculated, and another, such as one within a ligand or the loss of H2 or HX, may need less.", "breaks": [{"parts": [{"species": "Rh(chd)", "name": "(1,3-cyclohexadiene)rhodium", "spins": {"Rh(chd)": "doublet", "Rh(chd)⁺": "singlet", "Rh(chd)⁻": "triplet"}, "in_ωB97M-V_eV": {"adiabatic ionisation energy": 5.81, "adiabatic electron affinity": 0.29}}, {"species": "NH2", "name": "amino radical", "spins": {"NH2": "doublet", "NH2⁺": "triplet", "NH2⁻": "singlet"}, "in_ωB97M-V_eV": {"adiabatic ionisation energy": 11.11, "adiabatic electron affinity": 0.67}}], "thresholds": [{"bond dissociation energy at 0 K": "Rh(NH2)(chd) → Rh(chd) + NH2", "eV": {"ωB97M-V": 3.4, "PBE0-D3(BJ)": 3.51, "r²SCAN-D4": 3.65, "B2GP-PLYP-D3(BJ)": 3.78, "CCSD(T)": 3.75}, "agreement": "They agree on its sign, and span 0.38 eV (11% of ωB97M-V's).", "of_which_eV": {"zero-point": -0.23, "spin–orbit": 0.0}}, {"dissociative ionisation": "e⁻ + Rh(NH2)(chd) → Rh(chd)⁺ + NH2 + 2 e⁻", "eV": {"ωB97M-V": 9.22, "PBE0-D3(BJ)": 9.27, "r²SCAN-D4": 9.38, "B2GP-PLYP-D3(BJ)": 9.38, "CCSD(T)": 9.47}, "agreement": "They agree on its sign, and span 0.25 eV (3% of ωB97M-V's).", "of_which_eV": {"zero-point": -0.17, "spin–orbit": 0.0}, "dissociation_energy_of_Rh(NH2)(chd)⁺_into_these_in_ωB97M-V_eV": 2.18}, {"dissociative ionisation": "e⁻ + Rh(NH2)(chd) → Rh(chd) + NH2⁺ + 2 e⁻", "eV": {"ωB97M-V": 14.51, "PBE0-D3(BJ)": 14.6, "r²SCAN-D4": 14.73, "B2GP-PLYP-D3(BJ)": 14.86, "CCSD(T)": 14.88}, "agreement": "They agree on its sign, and span 0.37 eV (3% of ωB97M-V's).", "of_which_eV": {"zero-point": -0.29, "spin–orbit": 0.0}, "dissociation_energy_of_Rh(NH2)(chd)⁺_into_these_in_ωB97M-V_eV": 7.47}, {"dissociative attachment": "e⁻ + Rh(NH2)(chd) → Rh(chd)⁻ + NH2", "eV": {"ωB97M-V": 3.11, "PBE0-D3(BJ)": 3.04, "r²SCAN-D4": 3.03, "B2GP-PLYP-D3(BJ)": 3.45, "CCSD(T)": 3.18}, "agreement": "They agree on its sign, and span 0.42 eV (14% of ωB97M-V's).", "of_which_eV": {"zero-point": -0.27, "spin–orbit": 0.0}, "dissociation_energy_of_Rh(NH2)(chd)⁻_into_these_in_ωB97M-V_eV": 3.48}, {"dissociative attachment": "e⁻ + Rh(NH2)(chd) → Rh(chd) + NH2⁻", "eV": {"ωB97M-V": 2.73, "PBE0-D3(BJ)": 2.96, "r²SCAN-D4": 3.12, "B2GP-PLYP-D3(BJ)": 3.14, "CCSD(T)": 3.03}, "agreement": "They agree on its sign, and span 0.41 eV (15% of ωB97M-V's).", "of_which_eV": {"zero-point": -0.24, "spin–orbit": 0.0}, "dissociation_energy_of_Rh(NH2)(chd)⁻_into_these_in_ωB97M-V_eV": 3.1}, {"ion pair": "e⁻ + Rh(NH2)(chd) → Rh(chd)⁺ + NH2⁻ + e⁻", "eV": {"ωB97M-V": 8.55, "PBE0-D3(BJ)": 8.73, "r²SCAN-D4": 8.85, "B2GP-PLYP-D3(BJ)": 8.73, "CCSD(T)": 8.75}, "agreement": "They agree on its sign, and span 0.30 eV (4% of ωB97M-V's).", "of_which_eV": {"zero-point": -0.18, "spin–orbit": 0.0}}]}, {"parts": [{"species": "Rh(NH2)", "name": "amidorhodium", "spins": {"Rh(NH2)": "triplet", "Rh(NH2)⁺": "quartet", "Rh(NH2)⁻": "doublet"}, "in_ωB97M-V_eV": {"adiabatic ionisation energy": 7.52, "adiabatic electron affinity": 0.68}}, {"species": "chd", "name": "1,3-cyclohexadiene", "spins": {"chd": "singlet", "chd⁺": "doublet"}, "in_ωB97M-V_eV": {"adiabatic ionisation energy": 7.93}, "notes": ["No form of chd⁻ was found that holds its electron and lies less than 1 eV above chd, in ωB97X-D3(BJ) and without zero-point energy."]}], "thresholds": [{"bond dissociation energy at 0 K": "Rh(NH2)(chd) → Rh(NH2) + chd", "eV": {"ωB97M-V": 2.66, "PBE0-D3(BJ)": 2.96, "r²SCAN-D4": 3.27, "B2GP-PLYP-D3(BJ)": 3.45, "CCSD(T)": 3.33}, "agreement": "They agree on its sign, and span 0.79 eV (30% of ωB97M-V's).", "of_which_eV": {"zero-point": -0.13, "spin–orbit": -0.04}}, {"dissociative ionisation": "e⁻ + Rh(NH2)(chd) → Rh(NH2)⁺ + chd + 2 e⁻", "eV": {"ωB97M-V": 10.18, "PBE0-D3(BJ)": 10.37, "r²SCAN-D4": 10.69, "B2GP-PLYP-D3(BJ)": 10.95, "CCSD(T)": 10.85}, "agreement": "They agree on its sign, and span 0.77 eV (8% of ωB97M-V's).", "of_which_eV": {"zero-point": -0.11, "spin–orbit": -0.06}, "dissociation_energy_of_Rh(NH2)(chd)⁺_into_these_in_ωB97M-V_eV": 3.14}, {"dissociative ionisation": "e⁻ + Rh(NH2)(chd) → Rh(NH2) + chd⁺ + 2 e⁻", "eV": {"ωB97M-V": 10.59, "PBE0-D3(BJ)": 10.76, "r²SCAN-D4": 10.98, "B2GP-PLYP-D3(BJ)": 11.45, "CCSD(T)": 11.57}, "agreement": "They agree on its sign, and span 0.98 eV (9% of ωB97M-V's).", "of_which_eV": {"zero-point": -0.16, "spin–orbit": -0.04}, "dissociation_energy_of_Rh(NH2)(chd)⁺_into_these_in_ωB97M-V_eV": 3.55}, {"dissociative attachment": "e⁻ + Rh(NH2)(chd) → Rh(NH2)⁻ + chd", "eV": {"ωB97M-V": 1.98, "PBE0-D3(BJ)": 2.22, "r²SCAN-D4": 2.4, "B2GP-PLYP-D3(BJ)": 2.76, "CCSD(T)": 2.42}, "agreement": "They agree on its sign, and span 0.78 eV (39% of ωB97M-V's).", "of_which_eV": {"zero-point": -0.13, "spin–orbit": -0.07}, "dissociation_energy_of_Rh(NH2)(chd)⁻_into_these_in_ωB97M-V_eV": 2.35}, {"ion pair": "e⁻ + Rh(NH2)(chd) → Rh(NH2)⁻ + chd⁺ + e⁻", "eV": {"ωB97M-V": 9.91, "PBE0-D3(BJ)": 10.02, "r²SCAN-D4": 10.12, "B2GP-PLYP-D3(BJ)": 10.76, "CCSD(T)": 10.65}, "agreement": "They agree on its sign, and span 0.85 eV (9% of ωB97M-V's).", "of_which_eV": {"zero-point": -0.16, "spin–orbit": -0.07}}]}], "notes": ["In ωB97M-V the lowest dissociative ionisation here is e⁻ + Rh(NH2)(chd) → Rh(chd)⁺ + NH2 + 2 e⁻, at 9.22 eV. It's the lowest in the other methods too.", "In ωB97M-V the lowest dissociative attachment here is e⁻ + Rh(NH2)(chd) → Rh(NH2)⁻ + chd, at 1.98 eV. It's the lowest in the other methods too."]}, "structures": [{"species": "Rh(NH2)(chd)", "spin": "singlet", "in_ωB97X-D3(BJ)": {"parts": [{"part": "Rh", "count": 1, "Hirshfeld_charge_e": 0.31}, {"part": "NH2", "count": 1, "distances_Å": {"Rh–N": 1.91}, "Hirshfeld_charge_e": -0.22}, {"part": "chd", "count": 1, "distances_Å": {"Rh–C": [2.05, 2.082, 2.091, 2.12]}, "Hirshfeld_charge_e": -0.09}], "angles_degrees": {"N–Rh–chd": [156]}, "zero_point_energy_eV": 4.13, "atoms_Å": "Rh 0.000 0.000 0.000; N -1.826 -0.519 0.216; H -2.179 -0.758 1.136; H -2.600 -0.471 -0.431; C 0.468 1.066 -2.658; C 1.200 -0.291 -2.610; C 1.599 -0.639 -1.185; C 2.069 0.364 -0.287; C 1.327 1.576 -0.301; C 0.248 1.604 -1.252; H 1.041 1.810 -3.241; H -0.507 0.962 -3.157; H 0.548 -1.091 -2.992; H 2.099 -0.285 -3.253; H 1.994 -1.651 -1.038; H 2.782 0.151 0.514; H 1.476 2.345 0.462; H -0.461 2.434 -1.163"}}, {"species": "Rh(NH2)(chd)⁺", "spin": "doublet", "⟨S²⟩_in_ωB97M-V": 0.76, "spins_relaxed": ["doublet", "quartet"], "starts_relaxed": {"by the learned potential": 32, "by DFT": 3}, "in_ωB97X-D3(BJ)": {"parts": [{"part": "Rh", "count": 1, "Hirshfeld_charge_e": 0.51, "Hirshfeld_spin": 0.48}, {"part": "NH2", "count": 1, "distances_Å": {"Rh–N": 1.878}, "Hirshfeld_charge_e": 0.04, "Hirshfeld_spin": 0.47}, {"part": "chd", "count": 1, "distances_Å": {"Rh–C": [2.065, 2.084, 2.239, 2.318]}, "Hirshfeld_charge_e": 0.45, "Hirshfeld_spin": 0.06}], "angles_degrees": {"N–Rh–chd": [135]}, "zero_point_energy_eV": 4.132, "atoms_Å": "Rh 0.000 0.000 0.000; N -1.732 0.254 0.680; H -2.194 -0.458 1.243; H -2.318 1.078 0.601; C 0.622 1.455 -2.413; C 1.405 0.135 -2.370; C 2.072 -0.106 -1.034; C 2.089 0.805 0.007; C 1.028 1.789 0.075; C 0.124 1.809 -1.026; H 1.261 2.283 -2.765; H -0.220 1.384 -3.115; H 0.740 -0.722 -2.595; H 2.180 0.095 -3.154; H 2.720 -0.986 -0.956; H 2.738 0.649 0.874; H 0.921 2.434 0.951; H -0.744 2.472 -0.955"}}, {"species": "Rh(NH2)(chd)⁻", "spin": "doublet", "⟨S²⟩_in_ωB97M-V": 0.76, "spins_relaxed": ["doublet", "quartet"], "starts_relaxed": {"by the learned potential": 28, "by DFT": 3}, "in_ωB97X-D3(BJ)": {"parts": [{"part": "Rh", "count": 1, "Hirshfeld_charge_e": 0.13, "Hirshfeld_spin": 0.78}, {"part": "NH2", "count": 1, "distances_Å": {"Rh–N": 2.011}, "Hirshfeld_charge_e": -0.42, "Hirshfeld_spin": 0.05}, {"part": "chd", "count": 1, "distances_Å": {"Rh–C": [2.117, 2.123, 2.142, 2.233]}, "Hirshfeld_charge_e": -0.71, "Hirshfeld_spin": 0.16}], "angles_degrees": {"N–Rh–chd": [155]}, "zero_point_energy_eV": 4.005, "atoms_Å": "Rh 0.000 0.000 0.000; N -1.924 -0.486 0.326; H -2.167 -1.410 0.669; H -2.645 -0.219 -0.335; C 0.461 0.994 -2.780; C 1.209 -0.359 -2.672; C 1.577 -0.692 -1.231; C 2.063 0.344 -0.367; C 1.359 1.590 -0.463; C 0.323 1.684 -1.431; H 0.992 1.653 -3.501; H -0.548 0.837 -3.201; H 0.580 -1.173 -3.073; H 2.122 -0.334 -3.304; H 2.013 -1.692 -1.095; H 2.808 0.173 0.417; H 1.532 2.379 0.278; H -0.292 2.593 -1.423"}}], "notes_on_the_results": {"doubts": ["ωB97M-V is 0.98 eV from CCSD(T) for e⁻ + Rh(NH2)(chd) → Rh(NH2) + chd⁺ + 2 e⁻ (and over 0.35 eV for 5 more thresholds), so the main value is unsure.", "CCSD(T) is unsure, since its triples move it by 0.86 eV for e⁻ + Rh(NH2)(chd) → Rh(NH2)⁺ + chd + 2 e⁻ (and over 0.6 eV for 3 more thresholds).", "The double hybrid lies 0.64 eV outside the other functionals' range for e⁻ + Rh(NH2)(chd) → Rh(NH2)⁻ + chd⁺ + e⁻. Either side may be wrong, as where one determinant describes a species badly.", "In the reference determinant of B2GP-PLYP-D3(BJ), Rh(chd)⁻ is a mixture of spins (⟨S²⟩ is 2.18, against 2.00 for a pure triplet), which makes B2GP-PLYP-D3(BJ) less sure.", "In ωB97M-V, Rh(NH2)⁻ is a mixture of spins (⟨S²⟩ is 0.96, against 0.75 for a pure doublet), and no energy is corrected for that."]}, "run_times": ["ωB97X-D3(BJ) relaxations of a neutral species, with its vibrations, and its single points in four functionals and with spin–orbit coupling, and its ions at that structure, its Hartree–Fock orbitals and its dipole in small fields, in PySCF, 2 runs (15 to 18 atoms): 810 to 1,448 s each on 8 vCPUs (AMD EPYC).", "CCSD(T) in a quadruple-zeta basis, in PySCF, 11 runs (15 to 18 atoms): 713 to 12,949 s each on 32 vCPUs (AMD EPYC, Intel Xeon).", "search over the ions' shapes, conformers and spins, with the learned potential OrbMol-v2, 5 runs (3 to 18 atoms): 16 to 104 s each on 4 vCPUs (AMD EPYC).", "ωB97X-D3(BJ) relaxations of a cation, with its vibrations, and its single points in four functionals and with spin–orbit coupling, in PySCF, 2 runs (15 to 18 atoms): 698 to 1,640 s each on 8 vCPUs (AMD EPYC).", "ωB97X-D3(BJ) relaxations of an anion, with its vibrations, and its single points in four functionals and with spin–orbit coupling, in PySCF, 2 runs (15 to 18 atoms): 1,326 to 1,408 s each on 8 vCPUs (AMD EPYC, Intel Xeon).", "ωB97X-D3(BJ) relaxations of an anion, with a single point in ωB97M-V, in PySCF (15 atoms): 119 s on 4 vCPUs (AMD EPYC).", "ωB97X-D3(BJ) relaxations of a neutral species, with its vibrations, and its single points in four functionals and with spin–orbit coupling, and its ions at that structure, its Hartree–Fock orbitals and its dipole in small fields, in PySCF, 3 runs (3 to 14 atoms): 36 to 459 s each on 4 vCPUs (AMD EPYC).", "CCSD(T) in a quadruple-zeta basis, in PySCF, 3 runs (3 atoms): 9 to 10 s each on 4 vCPUs (AMD EPYC).", "ωB97X-D3(BJ) relaxations of a cation, with its vibrations, and its single points in four functionals and with spin–orbit coupling, in PySCF, 3 runs (3 to 14 atoms): 22 to 268 s each on 4 vCPUs (AMD EPYC).", "ωB97X-D3(BJ) relaxations of an anion, with its vibrations, and its single points in four functionals and with spin–orbit coupling, in PySCF, 2 runs (3 to 4 atoms): 26 to 328 s each on 4 vCPUs (AMD EPYC, Intel Xeon).", "search over shapes, conformers and spins, with the learned potential OrbMol-v2 (4 atoms): 18 s on 4 vCPUs (AMD EPYC).", "CCSD(T) in a quadruple-zeta basis, in PySCF, 6 runs (4 to 14 atoms): 89 to 744 s each on 8 vCPUs (AMD EPYC, Intel Xeon).", "ωB97X-D3(BJ) relaxations of an anion, in PySCF (14 atoms): 157 s on 4 vCPUs (AMD EPYC)."]}